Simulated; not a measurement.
{"property": "capture of carriers at a defect's level", "host": "monoclinic HfO₂", "formula": "HfO2", "space_group": "P2_1/c", "defect": "N on a site of O next to Sn on a site of Hf", "symbol": "N_O–Sn_Hf", "level": "(+3/+2)", "lies_on": "site 2 of O's 2 kinds (3 Hf at a mean 2.08 Å in the crystal)", "method": "Every value is calculated by DFT, and not measured, in our plane-wave PAW DFT code. Each is under its method's name: the screened hybrid HSE06; DD-r²SCAN, which is r²SCAN with a share of 1/ε∞ = 0.22 of unscreened exact exchange; the middle-range hybrid HISS; or plain r²SCAN, whose gap is too narrow. The cell has 144 sites, on r²SCAN's lattice, with one mean-value k-point and smooth cutoffs centred on 510 eV (HSE06 and HISS) and 540 eV (DD-r²SCAN and r²SCAN). Each charge's start came from a search of many sites, shapes and spins in r²SCAN and HSE06, on an earlier build. HSE06 relaxed those starts. To find two states that a downhill path joins, one charge's structure is then given the other charge and relaxed. Each method relaxed both states at those spins, and followed each along the line through the minima, with closed shells kept unpolarised. Lower electronic states were searched for at both minima's structures, and not at the other points. The points take a looser SCF tolerance than the default, which moved a test's energy by under 0.2 meV. Where the carrier leaves its orbital on the defect, the difference of the two curves is extended as a straight line. Levels have Kumagai and Oba's correction (Phys. Rev. B 89, 195205), and count from that method's own band edges. The ions beyond the cell are added, as a second vibration that a point charge displaces, to the relaxation energies, Huang–Rhys factors, light, barriers and cross-sections. Cross-sections follow Alkauskas, Yan and Van de Walle (Phys. Rev. B 90, 075202), on each method's anharmonic curves. All take HSE06's electron–phonon coupling with the bands within 26 meV of the edge, uncorrected for the cell's charge, and a point charge's Sommerfeld factor at HSE06's harmonic mean mass. That analysis is by our own code. There is no spin–orbit coupling, dispersion term, vibrational entropy or narrowing of the gap by vibrations.", "lab_check": {"result": "This kind missed most of the marks that were set before it was compared with measurements. Only its levels passed. The figures are HSE06's, mostly for Si, Ge and GaN, and no gate oxide or silicon nitride was checked.", "levels": "Passed in HSE06 and DD-r²SCAN, and missed in the other two. 55 of 57 were found, and missed by 0.13 eV on average (10% of the gap), and by up to 0.67. DD-r²SCAN's missed by 0.13, HISS's by 0.18 and r²SCAN's by 0.28. Differences within a host missed by 0.14 eV, which is 90% of their mean size, though those over 0.2 eV had the right sign in 93% of pairs. The only three in oxides (Ga₂O₃ and ZnO) were all about 0.4 eV too shallow (34 to 71% of their depth). HSE06's gaps of GaN and AlN are 8% too narrow, and the other hybrids' 5 to 16% too wide. Oxides' gaps may be further off.", "relaxation_energies": "Missed. 20 were too large by 0.17 eV on average (53% of the measured mean), as an offset and not a factor, and the other hybrids' were larger still. In GaN about 0.07 eV of that comes from how the measured ones are defined. Changes within a host were good to 28%, and those over 0.1 eV had the right sign in 96% of pairs. Ten phonon energies were 37% too low, largely as they leave out the ions beyond the cell.", "light": "Missed. All 16 energies were too low, by 0.45 eV on average (17%; DD-r²SCAN's missed by 12% and HISS's by 11%) and by up to 1.3 in ZnO, though changes over 0.2 eV within a host all had the right sign. Ten widths in GaN were within 11% on average, but their order was unreliable.", "cross_sections": "Missed badly. 30 of 44 got a value. The 16 that release under three times their relaxation energy were off by a median factor of 10, and by up to 10⁵. The other 14 were off by a median factor of about 6,000, and by up to 10¹⁰ or more, nearly all too low, as were all 7 at attractive centres.", "barriers": "Missed. The cross-sections' own had a value for only 11, which missed by 0.02 eV on average, or as much as their size. Of the 16 classical barriers on the curves, 8 were under 0.1 eV, and the rest were 0.12 to 2.3 eV. So a high barrier or a small cross-section here doesn't show that the real capture is slow."}, "known_error": "A random sample, of 69 levels of 25 defects, was repeated in HSE06 in a cell about twice as large, at one k-point. In gaps over 2 eV the levels moved by 0.3% of the gap on average, the relaxation energies by 1.5% of their mean and the barriers by 5% of theirs. In narrower gaps those were 1.3%, 7% and 27%, the last mostly in a few cases. Cross-sections typically moved under twofold, but at worst by over 10⁵ (in Ge). By the later, fuller set of those repeats, about one in nine distances between the minima, and one in seven Huang–Rhys factors, moved by 10% or more. Searching 26 crossings in all coordinates changed their barriers by about 20% of their mean, and lowered 5 by over 0.1 eV. In a small cell, VASP's HSE06 repeated 172 sums of the two relaxation energies to 0.3% of their mean in the wider gaps, and to 0.5% in the narrower. In one more it ended in another electronic state, and was 55% higher. A barrier that rests on an extended curve is rough. Searching 61 defects again, with three times the random moves, found a lower state at 7 of their 183 stable charges (4%).", "definitions": "Q is the mass-weighted distance along the straight line from the higher charge's minimum (x = 0) to the lower's (x = 1). A charge's relaxation energy is its energy at the other's structure above its own minimum. Its phonon energy is from the cell's curvature along Q about that minimum, and its Huang–Rhys factor counts the phonons in its relaxation. A barrier on the curves is the least classical energy at which the two states meet, with the carrier at its band's edge. Tunnelling or a crossing off the line can make a real activation energy far lower, and a repulsive centre's field adds to it. Marcus's is (released − λ)²/4λ, for the mean relaxation energy λ, where the two are within twofold. A capture is inverted if it releases more than the final charge's relaxation energy. Light's energies are vertical ones, between the level and that band's edge. They're given where they lie in the gap and both charges keep the carrier on the defect, and don't show that it glows. A width is at half height, for a Gaussian. It takes one vibration along the line for all those in the cell, and so is narrower than they would give wherever soft and stiff ones both take part. A cross-section is for direct capture by many phonons alone, into one final structure, and is the coefficient over √(3kT/m), with the density-of-states mass. It leaves out capture through excited or hydrogen-like states, other vibrations, Auger capture and light, so a real one can be far larger. The carrier is taken to be in its band, though many oxides trap holes by themselves. A host's atom between the sites, with an empty site beside it, has sometimes just swung aside by about 1 Å, with its bonds whole. A small v is a vacancy.", "notes_with_values_in_HSE06_unless_they_name_another_method": ["In this host HSE06 traps a hole with no defect, about 0.11 eV from its band's edge. So a defect binds one only by as much as its level is deeper than that.", "Some of these results are doubtful; see the notes after them."], "band_gap_eV": {"HSE06": 5.72, "DD-r²SCAN": 6.58, "HISS": 6.58, "r²SCAN": 4.59}, "level_above_valence_band_eV": {"HSE06": 3.79, "DD-r²SCAN": 4.29, "HISS": 4.51, "r²SCAN": 3.01}, "distance_between_the_minima_u½Å": {"HSE06": 2.74, "DD-r²SCAN": 2.92, "HISS": 2.96, "r²SCAN": 2.7}, "longest_move_of_an_atom_Å": {"HSE06": 0.35, "DD-r²SCAN": 0.38, "HISS": 0.39, "r²SCAN": 0.34}, "part_of_each_relaxation_energy_from_ions_beyond_the_cell_eV": 0.28, "states": [{"charge": 3, "net_spin_μB": 0, "structure_in_HSE06": "One N lies between the sites, with 2 O at 1.44 to 1.45 Å and 3 Hf at 2.08 to 2.79 Å. One Sn lies on a 7-fold site of Hf, with 6 O at 2.01 to 2.21 Å. A 3-fold site of O is empty, 1.02 Å from the N and 2.28 Å from the Sn. Those two atoms are 3.28 Å apart. Of the host's other atoms, these have drawn apart: Hf–O from 2.04 to 2.69 Å.", "relaxation_energy_eV": {"HSE06": 1.54, "DD-r²SCAN": 1.67, "HISS": 1.77, "r²SCAN": 1.42}, "phonon_energy_meV": {"HSE06": 43, "DD-r²SCAN": 43, "HISS": 44, "r²SCAN": 41}, "Huang_Rhys_factor": {"HSE06": 33.0, "DD-r²SCAN": 36.0, "HISS": 37.0, "r²SCAN": 31.0}}, {"charge": 2, "net_spin_μB": 1, "structure_in_HSE06": "One N lies between the sites, with 2 O at 1.45 Å and 3 Hf at 2.09 to 2.78 Å. One Sn lies on a 7-fold site of Hf, with 6 O at 2.06 to 2.49 Å. A 3-fold site of O is empty, 1.02 Å from the N and 2.21 Å from the Sn. Those two atoms are 3.21 Å apart. Of the host's other atoms, these have drawn apart: Hf–O from 2.04 to 2.72 Å.", "relaxation_energy_eV": {"HSE06": 1.31, "DD-r²SCAN": 1.41, "HISS": 1.5, "r²SCAN": 1.16}, "phonon_energy_meV": {"HSE06": 34, "DD-r²SCAN": 34, "HISS": 34, "r²SCAN": 33}, "Huang_Rhys_factor": {"HSE06": 33.0, "DD-r²SCAN": 37.0, "HISS": 39.0, "r²SCAN": 30.0}}], "electron_capture": {"reaction": "N_O–Sn_Hf(+3) + e⁻ → N_O–Sn_Hf(+2)", "centre": "attractive", "energy_released_eV": {"HSE06": 1.93, "DD-r²SCAN": 2.29, "HISS": 2.06, "r²SCAN": 1.57}, "barrier_rests_on_an_extended_curve_in": "HSE06, DD-r²SCAN, HISS and r²SCAN", "barrier_on_the_curves_eV": {"r²SCAN": 0.06}, "Marcus's_barrier_eV": {"HSE06": 0.04, "DD-r²SCAN": 0.09, "HISS": 0.03, "r²SCAN": 0.02}, "emitted_light_eV": {"HSE06": 0.62, "DD-r²SCAN": 0.87, "HISS": 0.57, "r²SCAN": 0.41}, "its_width_at_0_K_eV": {"DD-r²SCAN": 0.51}, "absorbed_light_that_frees_the_carrier_eV": {"HSE06": 3.47, "DD-r²SCAN": 3.96, "HISS": 3.83, "r²SCAN": 2.99}, "doubts_on_the_cross_section": "A value over 2.7e-14 cm² passes what s-wave scattering allows at 300 K, so it only shows that the capture is very fast.", "direct_multiphonon_cross_section_at_300_K_cm²": {"HSE06": 5.6e-14, "DD-r²SCAN": 5.6e-15, "HISS": 1e-13, "r²SCAN": 2.1e-13}, "its_range_among_the_hybrids_in_decades": 1.3, "in_HSE06": {"coupling_eV_per_u½Å": 0.036, "coupling_taken_at": "N_O–Sn_Hf(+2)", "Sommerfeld_factor_at_300_K": 31.0, "coefficient_at_300_K_cm³_per_s": 5.3e-07, "cross_section_cm²": {"150 K": 7.5e-14, "450 K": 5.8e-14}, "its_activation_energy_near_300_K_eV": 0.0}}, "hole_capture": {"reaction": "N_O–Sn_Hf(+2) + h⁺ → N_O–Sn_Hf(+3)", "centre": "repulsive", "energy_released_eV": {"HSE06": 3.79, "DD-r²SCAN": 4.29, "HISS": 4.51, "r²SCAN": 3.01}, "Marcus's_barrier_eV": {"HSE06": 0.98, "DD-r²SCAN": 1.23, "HISS": 1.27, "r²SCAN": 0.58}, "emitted_light_eV": {"HSE06": 2.25, "DD-r²SCAN": 2.62, "HISS": 2.74, "r²SCAN": 1.59}, "its_width_at_0_K_eV": {"HSE06": 0.6, "DD-r²SCAN": 0.61, "HISS": 0.62, "r²SCAN": 0.57}, "absorbed_light_that_frees_the_carrier_eV": {"HSE06": 5.1, "DD-r²SCAN": 5.71, "HISS": 6.01, "r²SCAN": 4.17}, "doubts_on_the_cross_section": "A point charge overstates the repulsion of so heavy or weakly screened a carrier.", "direct_multiphonon_cross_section_at_300_K_cm²": {"HSE06": "under 1e-24", "DD-r²SCAN": "under 1e-24", "HISS": "under 1e-24", "r²SCAN": "under 1e-24"}, "in_HSE06": {"coupling_eV_per_u½Å": 0.016, "coupling_taken_at": "N_O–Sn_Hf(+3)", "Sommerfeld_factor_at_300_K": 6.9e-06}}, "agreement_between_methods": {"the_level_lies": {"in the gap's upper half": "HSE06, DD-r²SCAN, HISS and r²SCAN"}, "the_lower_barrier_on_the_curves_is": {"the electron's": "HSE06, DD-r²SCAN, HISS and r²SCAN"}, "the_electron's_capture_is": {"inverted": "HSE06, DD-r²SCAN, HISS and r²SCAN"}, "the_hole's_capture_is": {"inverted": "HSE06, DD-r²SCAN, HISS and r²SCAN"}, "range_of_λ_among_the_hybrids_as_percent_of_its_mean": 13}, "atoms_in_HSE06": {"orbital_that_takes_the_carrier": "By Löwdin's projections at x = 0.5 and one k-point, which can make like atoms differ, it has 46% on Sn1 (mostly s), 7% on O3 (mostly p), 7% on O5 (mostly p) and 6% on O6 (mostly p), and 3% on the half of the atoms that is furthest from the defect.", "bonds_and_near_distances_that_change_most_Å_from_+3_to_+2": ["O6–Sn1 2.113 → 2.488", "O7–Sn1 2.183 → 2.362", "Hf4–O6 2.331 → 2.205", "Hf3–O6 2.272 → 2.148", "O8–Sn1 2.208 → 2.327", "Hf5–O3 2.157 → 2.055"], "columns": "atom | place at x = 0, in Å from the defect's middle | move to x = 1, in Å | moments at x = 0 and 1, in μB | Bader charges likewise", "nearest_atoms": ["N1 | 0.39 -0.57 1.25 | -0.03 0.02 0.01 | 0.00 0.02 | -0.26 -0.27", "Sn1 | -0.58 0.65 -1.63 | 0.10 -0.01 0.04 | 0.00 0.41 | 2.60 2.05", "O1 | 0.04 -0.58 2.65 | -0.01 0.00 0.03 | 0.00 0.01 | -0.94 -0.94", "O2 | 0.76 -1.98 1.15 | -0.03 0.02 -0.01 | 0.00 0.00 | -0.93 -0.93", "O4 | -1.21 2.03 -2.96 | 0.01 0.01 0.01 | 0.00 0.04 | -1.37 -1.38", "O5 | 0.57 -0.93 -2.15 | 0.08 -0.03 -0.10 | 0.00 0.09 | -1.34 -1.34", "Hf1 | -1.33 -1.71 1.04 | -0.05 0.01 -0.01 | 0.00 0.02 | 2.67 2.66", "O6 | -1.98 -0.51 -0.54 | -0.32 -0.12 0.10 | 0.00 0.09 | -1.38 -1.38", "O7 | -1.60 2.09 -0.35 | -0.11 0.09 0.06 | 0.00 0.06 | -1.38 -1.38", "Hf2 | 2.04 1.02 0.75 | 0.00 0.01 -0.01 | 0.00 0.01 | 2.75 2.75", "O8 | -1.70 -0.47 -3.17 | -0.02 -0.05 -0.02 | 0.00 0.03 | -1.39 -1.39", "O9 | 2.71 -0.44 2.13 | 0.00 0.00 -0.01 | 0.00 0.00 | -1.38 -1.39", "O10 | 0.70 2.38 1.43 | -0.01 0.00 -0.01 | 0.00 0.00 | -1.35 -1.36", "Hf3 | -2.80 -2.04 -2.00 | 0.00 0.01 0.02 | 0.00 0.01 | 2.78 2.78", "Hf4 | -3.23 1.05 0.65 | -0.01 -0.01 0.00 | 0.00 0.01 | 2.77 2.78", "Hf5 | 2.34 3.13 -1.93 | 0.03 0.03 -0.01 | 0.00 0.01 | 2.79 2.78"]}, "curves_in_HSE06": {"columns": "x | Q in u½Å | the cell's energy in eV above its own minimum, of N_O–Sn_Hf(+3) | of N_O–Sn_Hf(+2). Brackets mark a point that the curve leaves out, as one charge's electrons are changing their state there or before it, and a dash one that wasn't obtained.", "points": ["-1.06 | -2.91 | 2.639 | –", "-0.82 | -2.24 | 1.434 | –", "-0.57 | -1.55 | 0.631 | (2.168)", "-0.31 | -0.85 | 0.172 | (1.619)", "0.00 | 0.00 | 0.000 | 1.025", "0.25 | 0.69 | 0.096 | 0.595", "0.50 | 1.37 | 0.357 | 0.268", "0.75 | 2.06 | 0.753 | 0.067", "1.00 | 2.74 | 1.261 | 0.000", "1.36 | 3.73 | 2.158 | 0.137", "1.76 | 4.82 | 3.329 | 0.592", "2.18 | 5.97 | 4.730 | 1.391", "2.63 | 7.20 | 6.400 | 2.592"]}, "host_crystal": {"primitive_cell_Å": ["5.1136 0.0000 -0.0068", "0.0000 5.1816 0.0000", "-0.8647 0.0000 5.2237"], "supercell_matrix": [[-1, 2, -1], [1, 2, 1], [2, -1, -1]], "nearest_image_Å": 12.4, "means_over_directions_in_r²SCAN": {"optical_permittivity": 4.55, "static_permittivity": 17.6, "mean_longitudinal_optical_phonon_meV": 83}, "masses_of_one_band_and_valley_in_HSE06": {"electron": {"density_of_states": 1.6, "harmonic_mean": 1.3}, "hole": {"density_of_states": 3.1, "harmonic_mean": 2.7}}}, "notes_on_the_results": {"notes_with_values_in_HSE06_unless_they_name_another_method": ["In N_O–Sn_Hf(+3), N has left its site.", "N_O–Sn_Hf(+3) is never the lowest charge (a negative U), by at least 0.10 eV: +4 and +2 are equal at 1.16 eV from the valence band's edge.", "In the search for starts N_O–Sn_Hf(+3) had another spin within 0.1 eV, so its spin is undecided.", "In r²SCAN the search's lowest N_O–Sn_Hf(+3) had a net spin of 2 μB, but that method's values here are at HSE06's spin.", "This N_O–Sn_Hf(+2) lies 2.74 eV above the lowest that was found at that charge, and so is metastable. The level between the two charges' lowest states is at 1.06 eV from the valence band's edge.", "In N_O–Sn_Hf(+2), N has left its site."]}, "run_times": ["HSE06 relaxation and search for lower electronic states in our DFT code, 4 runs (144 atoms): 29 to 61 s each on one H100.", "HSE06 in our DFT code: both charges' relaxations, the points of both curves, and the searches for lower electronic states (144 atoms): 263 s on one H100.", "HSE06 relaxation of the perfect supercell, and band edges in the primitive cell, in our DFT code (144 atoms): 19 s on one H200.", "HSE06 electron–phonon couplings with the band edges in our DFT code (144 atoms): 152 s on one H100.", "DD-r²SCAN in our DFT code: both charges' relaxations, the points of both curves, and the searches for lower electronic states (144 atoms): 261 s on one H100.", "DD-r²SCAN relaxation of the perfect supercell, and band edges in the primitive cell, in our DFT code (144 atoms): 17 s on one H200.", "HISS in our DFT code: both charges' relaxations, the points of both curves, and the searches for lower electronic states (144 atoms): 285 s on one H100.", "HISS relaxation of the perfect supercell, and band edges in the primitive cell, in our DFT code (144 atoms): 49 s on one H200.", "r²SCAN in our DFT code: both charges' relaxations, the points of both curves, and the searches for lower electronic states (144 atoms): 1,114 s on 32 vCPUs (AMD EPYC 9755).", "r²SCAN relaxation of the perfect supercell, and band edges in the primitive cell, in our DFT code (144 atoms): 20 s on 32 vCPUs (AMD EPYC)."]}